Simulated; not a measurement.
{"material": "amorphous Sb₅₅Sn₇Se₃₈", "nominal_atomic_percent": {"Sb": 55.0, "Se": 38.0, "Sn": 7.0}, "how_its_cells_were_made": "A learned potential (a NEP) cooled 6 melts of about 100 atoms (starting temperature 1200 K) at 0.7 to 2.1 K/ps, under 0.3 GPa, and another, PET-MAD, annealed them. VASP, in r²SCAN+rVV10 without spin, then relaxed each glass's atoms and volume at 0 K. The melts were cooled under a load, which was chosen to bring six trial glasses near their measured densities. So fast a quench leaves more disorder than a real glass has, and the composition may really crystallise or unmix.", "cell": "Number 4 of 6. One cell's values scatter about the glass's.", "atoms_in_the_cell": {"Sb": 56, "Se": 39, "Sn": 7}, "structure": {"method": "A learned potential's quench, last relaxed in r²SCAN+rVV10 by our DFT code.", "cubic_cell_side_angstrom": 14.561, "positions_angstrom": {"Sb": [[2.26, 11.57, 6.09], [2.14, 0.67, 3.41], [10.58, 1.24, 12.18], [4.51, 0.38, 5.2], [3.25, 14.3, 0.86], [11.33, 12.98, 12.54], [12.1, 4.93, 14.42], [9.92, 1.74, 0.83], [10.41, 13.47, 4.29], [8.85, 14.41, 6.87], [9.73, 2.35, 3.74], [11.88, 12.26, 6.7], [10.37, 13.13, 9.02], [13.49, 0.57, 7.26], [6.41, 3.76, 6.77], [14.16, 3.48, 3.11], [13.58, 14.35, 1.75], [5.21, 6.27, 4.4], [10.02, 2.88, 9.66], [1.65, 0.89, 13.17], [8.09, 6.93, 4.27], [8.68, 12.08, 13.63], [5.89, 5.5, 9.08], [6.96, 3.37, 12.6], [11.79, 10.85, 2.8], [5.03, 3.09, 10.46], [2.29, 6.07, 1.62], [0.51, 12.76, 12.9], [5.25, 2.14, 0.04], [10.92, 7.53, 0.5], [9.86, 10.23, 6.23], [12.63, 10.16, 10.44], [5.9, 10.88, 14.19], [11.1, 8.51, 4.34], [4.85, 7.52, 13.62], [2.07, 8.23, 14.21], [10.93, 13.55, 0.82], [8.26, 8.59, 12.12], [5.95, 12.76, 1.9], [8.24, 6.64, 14.33], [1.21, 13.58, 9.8], [2.92, 11.11, 12.12], [0.64, 9.12, 3.38], [5.75, 3.16, 2.7], [7.04, 1.62, 8.68], [8.82, 6.38, 10.37], [5.09, 14.13, 7.98], [7.02, 9.55, 5.2], [7.77, 0.66, 11.95], [13.6, 8.63, 5.72], [12.21, 4.49, 6.34], [1.22, 12.18, 1.13], [1.74, 6.03, 10.22], [3.72, 5.27, 12.26], [7.45, 0.26, 0.28], [4.5, 8.97, 3.8]], "Se": [[7.45, 8.57, 1.54], [14.16, 5.83, 1.94], [3.18, 10.28, 0.88], [1.54, 14.48, 7.28], [2.38, 3.27, 3.19], [3.51, 6.35, 8.3], [8.97, 5.84, 6.48], [3.1, 0.52, 11.01], [4.9, 12.76, 12.65], [2.93, 9.0, 5.87], [8.17, 4.06, 2.42], [3.91, 12.4, 4.2], [6.78, 0.65, 4.05], [5.52, 8.47, 11.32], [13.47, 0.62, 9.9], [13.59, 9.53, 1.34], [13.72, 5.91, 12.59], [12.26, 4.27, 9.55], [9.2, 10.9, 9.72], [13.98, 2.15, 0.8], [5.26, 5.71, 1.86], [0.22, 11.55, 4.43], [13.97, 11.44, 8.55], [6.72, 12.38, 6.97], [3.09, 11.36, 9.52], [12.71, 0.43, 4.12], [2.23, 4.35, 14.16], [8.01, 11.79, 3.17], [10.06, 4.56, 12.74], [14.32, 2.92, 6.4], [6.5, 8.61, 7.63], [1.39, 3.57, 9.78], [12.47, 7.97, 9.01], [11.43, 4.4, 3.72], [3.96, 2.78, 6.78], [14.25, 6.13, 5.96], [10.72, 1.85, 7.33], [0.3, 9.35, 11.51], [11.21, 8.73, 12.79]], "Sn": [[13.94, 3.05, 11.43], [9.32, 10.4, 1.3], [6.49, 10.9, 9.28], [2.64, 4.84, 5.67], [9.18, 8.05, 8.03], [1.21, 9.38, 8.93], [11.58, 6.49, 11.08]]}}, "density": {"method": "The volume that VASP's r²SCAN+rVV10 gave after the learned potential's quench.", "known_error": "It was about 4% under the measured density in 32 chalcogenide glasses and films.", "g_per_cm3": 5.77}, "thermal_conductivity": {"method": "Calculated by the harmonic theory of Allen and Feldman, in r²SCAN+rVV10 without spin, by our plane-wave PAW DFT code. That relaxed the cell's atoms again at its volume, to 0.003 eV/Å, and found its force constants by perturbation theory, at 300 eV and Γ. They were interpolated to 4×4×4 wavevectors. The long-ranged forces of the Born charges are left out in this cell, where the filled and empty levels at that k-point, which may be a defect's, lie within 0.5 eV, and the levels there are smeared by 0.05 eV. A mode's diffusivity sums its couplings to the others by the heat flux, and we gave that sum's delta function a Gaussian's standard deviation of 0.31 meV, which is four spacings of the lower half of the modes. The modes have Bose–Einstein statistics, and the structure is frozen at every temperature. Anharmonicity, the long free paths of sound waves, any electrons' heat and a film's interfaces are left out.", "known_error": "It usually reads low, and it failed its check on changes. For about 35 chalcogenide glasses and films at room temperature, it gave a median of about 0.75 of the measured value, and 0.6 to 1.15 for eight in ten. Most bulk selenides read about 0.7, as did Ge₂Sb₂Te₅, the best-measured film, while one laboratory's films and two Te-rich glasses mostly read high. It followed the changes among bulk Ge–Ga–Se glasses, but among like tellurides it did worse than assuming none. Other temperatures are unchecked, and many such glasses soften or crystallise below 600 K.", "cautions": ["Some of these results are doubtful; see the notes after them."], "at_300_k_w_per_m_k": 0.191, "along_x_y_and_z_at_300_k_w_per_m_k": [0.203, 0.195, 0.175], "by_temperature_w_per_m_k": {"100 K": 0.176, "150 K": 0.185, "200 K": 0.188, "250 K": 0.19, "300 K": 0.191, "400 K": 0.192, "500 K": 0.192, "600 K": 0.192}, "notes_on_the_results": {"cautions": ["In this cell, some interpolated modes away from Γ are imaginary, and are left out."]}}, "notes_on_the_results": {"remarks": ["3 of the 6 melts showed Bragg peaks at first, and ended amorphous only when cooled again, faster."]}, "run_times": ["r²SCAN+rVV10 relaxation, perturbation theory and Allen–Feldman sums in our DFT code (102 atoms): 1,075 s on 16 vCPUs (AMD EPYC)."]}